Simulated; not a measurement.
{"formula": "CrTiN", "space_group": "P4/nmm", "property": "band gap", "method": {"name": "HSE06, without phonons or spin–orbit coupling", "program": "dft", "known_error": "In our tests HSE06 left no gap in two magnets that are measured to have one of about 1 eV or more."}, "notes": ["The calculation keeps the crystal's symmetry, so it could miss a gap that needs orbitals or charges to order, or atoms to pair.", "The remaining notes are on the crystal's structure and ground state.", "r²SCAN can give a metal moments that are too large, or that the real one lacks, and can choose the wrong order.", "r²SCAN puts the magnetic metals Cr, Fe and Co too low in energy beside many of their compounds, so this crystal's energy above the hull may be too high."], "structure": {"origin_choice": 2, "cell": {"a": 2.991, "c": 7.201}, "sites": [["Cr", "2c", 0.25, 0.25, 0.0856], ["Ti", "2c", 0.25, 0.25, 0.6436], ["N", "2c", 0.25, 0.25, 0.3581]], "relaxed_in": "r²SCAN", "starting_structure": "a calculated one from the Alexandria database"}, "values": {"band_gap_eV": 0.0}, "ground_state": {"method": "r²SCAN", "program": "dft", "energy_above_hull_meV_per_atom": 58, "band_gap_eV": 0.0, "magnetic_order": "antiferromagnetic"}, "run_times": {"this_property": ["HSE06 single point with band energies, 2 runs (12 atoms, 162 k-points, bands at 10 k-points, spin-polarised): 8.7 to 12 min each on 16 vCPUs (AMD EPYC).", "PBEsol+U single point (12 atoms, 25 k-points, spin-polarised): 7 s on 4 vCPUs (AMD EPYC).", "PBEsol+U search for the lowest filling of the orbitals (12 atoms, 25 k-points, spin-polarised, light settings): 3.4 min on 4 vCPUs (AMD EPYC).", "PBEsol+U single point (12 atoms, 25 k-points, spin-polarised): 8 s on 4 vCPUs (AMD EPYC).", "Together these used 5.7 vCPU-hours."]}}